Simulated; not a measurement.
{"formula": "InAlN2", "space_group": "I-42d", "property": "effective masses", "method": {"name": "r²SCAN without spin–orbit coupling or phonons, as the bare bands' conductivity masses, averaged over each edge's carriers at 300 K", "program": "The DFT code and BoltzTraP2 26.3.1", "known_error": "In our tests against HSE06 with spin–orbit coupling, r²SCAN's mean masses were 8% off for the electrons of 12 semiconductors and 13% off for the holes of nine, which were mostly too light."}, "notes": ["A carrier's mass is the harmonic mean over directions.", "The distance to the next band is the least at one k-point, among the states within 0.1 eV of the edge.", "The remaining notes are on the crystal's structure and ground state.", "The gap in r²SCAN is typically 20 to 30% too narrow, by our tests."], "values": {"electron_mass_mₑ": 0.21, "electron_masses_by_direction_mₑ": {"in the ab plane": 0.21, "along c": 0.21}, "electron_density_of_states_mass_mₑ": 0.21, "effective_density_of_conduction_states_at_300_K_per_cm3": 2.3e+18, "conduction_bottom_at": "Γ", "distance_to_the_next_conduction_band_eV": 1.67, "hole_mass_mₑ": 1.2, "hole_masses_by_direction_mₑ": {"in the ab plane": 1.4, "along c": 0.85}, "hole_density_of_states_mass_mₑ": 1.4, "effective_density_of_valence_states_at_300_K_per_cm3": 4.1e+19, "valence_top_at": "Γ", "distance_to_the_next_valence_band_eV": 0.05}, "structure": {"cell": {"a": 4.707, "c": 9.184}, "sites": [["In", "4a", 0, 0, 0], ["Al", "4b", 0, 0, 0.5], ["N", "8d", 0.2985, 0.25, 0.125]], "relaxed_in": "r²SCAN", "starting_structure": "a calculated one from the Alexandria database"}, "ground_state": {"method": "r²SCAN", "program": "dft", "energy_above_hull_meV_per_atom": 35, "magnetic_order": "none"}, "notes_on_the_results": {"notes": ["The remaining notes are on the crystal's structure and ground state.", "Another structure of this formula, one from the Materials Project in space group Pna2_1, lies 22 meV per atom below the crystal."]}, "run_times": {"this_property": ["r²SCAN single point with band energies, 4 runs (8 atoms, 5×5×5 k-mesh): from 6 s (bands at 63 k-points) to 15 s (bands at 277 k-points) on 4 vCPUs (AMD EPYC), summing to 38 s.", "r²SCAN single point with band energies, 2 runs (8 atoms, 5×5×5 k-mesh, bands at 320 k-points): 7 s each on 16 vCPUs (AMD EPYC).", "BoltzTraP2, band interpolation and Boltzmann transport (8 atoms, 4 bands, 635 irreducible k-points): 37 s on 4 vCPUs (AMD EPYC).", "Together these used 8.7 vCPU-minutes."]}}